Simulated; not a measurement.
{"formula": "CsTl2GaF6", "space_group": "R-3m", "property": "orbital make-up of the electronic states", "method": {"name": "r²SCAN, with Löwdin's projections of the states", "program": "our DFT code", "known_error": "In our tests on 61 crystals, our DFT code and VASP agreed within 0.05 eV on a centre and 1 point on a share nine times in ten, but another choice of orbitals often changes a share by 10 to 60% of itself, and typically moves a centre by 0.1 eV, or by 0.3 for an early metal's d and 0.7 for a metal's p."}, "notes": ["Our DFT code projects the states on free atoms' orbitals, made orthogonal by Löwdin's method, and our own script averages over energy, so counts and shares are approximate.", "A shell's centre is the mean energy of the middle 80% of its filled states, over all its element's atoms, and its marks are the means around their 10% and 90% points. Its count includes its share of the bonds, so a formally empty shell has one too.", "What a shell has below the lowest energy that is counted, as in the 2s bands of N, O and F, is left out, so its count can be short.", "Energies are from the valence-band top, and states are counted down to −12 eV, or −17 for Cs 5p, Tl 6s and Ga 4s. A shell may have gaps between its marks, so its centre is a mean and needn't be a level. Weight in a distant band can pull a mark far out, and the centre too.", "The shares of the highest filled and the lowest empty state are means over any states that are degenerate with them. Those within 0.3 eV can differ, since a flatter band nearby can outweigh that state.", "The rest of the states lies in shells that aren't named, such as most elements' outer s, or in no orbital, as between the atoms. Most metals' empty p shells aren't projected on, so their neighbours' counts and shares take in part of that weight.", "The empty d shell of Cs isn't projected on, so the other atoms' shares take in part of that weight.", "These states are calculated without spin–orbit coupling, which would split Cs 5p and Tl 6p.", "The remaining notes are on the crystal's structure and ground state.", "Without spin–orbit coupling, the gap in r²SCAN of a halide of Tl or Pb is typically about 10% too narrow.", "With spin–orbit coupling a gap in r²SCAN is usually too narrow, so it needn't be nearer the real one than the gap without."], "structure": {"cell": {"a": 5.987, "c": 20.186}, "sites": [["Cs", "3a", 0, 0, 0], ["Tl", "6c", 0, 0, 0.2106], ["Ga", "3b", 0, 0, 0.5], ["F", "18h", 0.1524, 0.8476, 0.5526]], "relaxed_in": "r²SCAN", "starting_structure": "a calculated one from the Alexandria database"}, "values": {"filled_shells": {"Cs 5p": {"electrons_per_atom": 5.9, "centre_eV": -5.62, "lower_mark_eV": -6.0, "upper_mark_eV": -4.2}, "Tl 6s": {"electrons_per_atom": 1.8, "centre_eV": -1.74, "lower_mark_eV": -4.0, "upper_mark_eV": -0.1}, "Tl 6p": {"electrons_per_atom": 0.4, "centre_eV": -2.38, "lower_mark_eV": -4.7, "upper_mark_eV": -0.3}, "Ga 4s": {"electrons_per_atom": 0.4, "centre_eV": -5.41, "lower_mark_eV": -6.1, "upper_mark_eV": -4.8}, "Ga 4p": {"electrons_per_atom": 0.6, "centre_eV": -3.69, "lower_mark_eV": -4.1, "upper_mark_eV": -3.2}, "F 2p": {"electrons_per_atom": 5.6, "centre_eV": -2.22, "lower_mark_eV": -4.2, "upper_mark_eV": -1.2}}, "shares_within_0.3_eV_of_the_valence_band_top_percent": {"Tl 6s": 51, "F 2p": 43, "Tl 6p": 4, "the rest": 1}, "shares_within_0.3_eV_of_the_conduction_band_bottom_percent": {"Tl 6p": 66, "F 2p": 5, "Tl 6s": 1, "Ga 4s": 1, "Ga 4p": 1, "the rest": 26}, "shares_of_the_highest_filled_state_percent": {"Tl 6s": 48, "F 2p": 47, "Tl 6p": 3, "Ga 4p": 1, "the rest": 1}, "shares_of_the_lowest_empty_state_percent": {"Tl 6p": 67, "F 2p": 4, "Ga 4s": 1, "the rest": 27}}, "ground_state": {"method": "r²SCAN", "program": "our DFT code", "energy_above_hull_meV_per_atom": 13, "magnetic_order": "none"}, "notes_on_the_results": {"notes": ["The highest energy at which Cs 5p holds most of the states is −4.48 eV, and the next band begins 0.35 eV above that."]}, "run_times": {"this_property": ["Our DFT code, r²SCAN single point with density of states (10 atoms, 5×5×5 k-mesh, 11×11×11 k-mesh for the density of states): 11 s on 16 vCPUs (Intel Xeon)."]}}